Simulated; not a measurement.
{"formula": "La3P2", "space_group": "R-3m", "property": "Bader charges", "method": {"name": "r²SCAN+rVV10, with Bader's analysis of the density", "program": "our DFT code", "known_error": "In our tests on over 100 crystals, our DFT code's and VASP's mean charges of an element differed by 0.01 e in the median, and by about 0.3 e at most, in perchlorates, where our DFT code's match a calculation with all the electrons."}, "notes": ["Sites are numbered by element in the order of the structure's list, and are given only where an element's atoms differ by 0.05 e or more.", "A Bader charge is not an oxidation state: in a salt it's usually smaller, and in an alloy it also counts how the atoms share the space.", "Our own script averages the atoms' charges, and gives any maximum of the density on a bond between two like atoms of a non-metal or metalloid to those atoms.", "Electrons between the atoms, as in an electride, count as an atom's unless the density has a maximum there.", "The remaining notes are on the crystal's structure and ground state.", "r²SCAN+rVV10 can give a metal moments that are too large, or that the real one lacks, and can choose the wrong order."], "structure": {"cell": {"a": 4.234, "c": 30.381}, "sites": [["La", "3a", 0, 0, 0], ["La", "6c", 0, 0, 0.2222], ["P", "6c", 0, 0, 0.392]], "relaxed_in": "r²SCAN+rVV10", "starting_structure": "a calculated one from the Alexandria database"}, "values": {"mean_charges_e": {"La": 1.2, "P": -1.8}, "charges_of_unlike_sites_e": {"La1": 1.64, "La2": 0.98}, "mean_basin_volumes_Å3": {"La": 30.9, "P": 32.3}}, "ground_state": {"method": "r²SCAN+rVV10", "program": "our DFT code", "energy_above_hull_meV_per_atom": 37, "magnetic_order": "antiferromagnetic"}, "run_times": {"this_property": ["Our DFT code, r²SCAN+rVV10 single point with Bader charges (10 atoms, 361 k-points, spin-polarised): 24 s on 16 vCPUs (Intel Xeon)."]}}